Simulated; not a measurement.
{"material": "amorphous SiO₂/largely crystalline HfO₂ with an oxide layer of 75% La and 25% Lu", "family": "dipole layers between amorphous silica and largely crystalline hafnia", "design": {"dopant": "Lu", "codopant": "La", "share": 75}, "added_cations_1e14_per_cm2": {"La": 5.44, "Lu": 1.81}, "method": "Learned potentials made this structure. NEP89 quenched the two films, and PET-MAD relaxed them, and then, with every mass set to 25 u, melted the middle of the stack at 5000 K, held it at 3200 K for 4.5 ps, cooled it to 1400 K in 9 ps and then to 100 K, and relaxed it. r²SCAN at 500 eV (PAW, Γ point, dipole correction) then relaxed it for up to 12 steps, towards 0.12 eV/Å. Atoms tagged 0 stayed where the potentials put them, and those tagged 2 moved as one body. The undoped stacks' and crystalline oxides' values were calculated beforehand in the DFT code, with the same PAW files. A threshold shift is the vacuum step of a blank, which is the same stack with a layer of HfO₂, less this stack's.", "check_against_measurements": "This method missed its check: for six elements, differences between mean shifts were 0.32 V off, where 0.25 was allowed and predicting no change gives 0.44. That supports a large change's direction, and not its size. The other quantities are unchecked. No measured shift was compared for Lu.", "limits": "There is no silicon channel, gate metal or fixed charge, and the layer was put at the interface by hand. The potentials have no explicit long-range electrostatics. PET-MAD's energies favour large dipoles more than r²SCAN's do, so it probably exaggerates differences between layers. The slab's free faces can set its gap. The melt's height is fixed by an assumed volume for each oxide, which the added thickness mostly repeats.", "note": "This is one small glass. Its step scatters from glass to glass by 0.6 to 1.2 V, depending on the layer, so only the mean of many is a prediction. A state's shares are as the DFT code divides it among the atoms, and another division would give other shares.", "zero_of_the_shifts": "The blank only adds HfO₂ to HfO₂, which should shift nothing, yet its vacuum step lies 0.26 ± 0.05 V from that of the stack with no layer, for an unknown cause. So the zero of these shifts is unsure by about that much, and those from the blank were mostly more negative than the measured ones.", "threshold_shift_of_all_cells_V": {"mean": -0.518, "standard_error": 0.065, "cells": 128, "mean_from_the_stack_with_no_layer": -0.254}, "r2SCAN": {"vacuum_step_hafnia_less_silica_eV": -0.74, "slab_gap_eV": 3.911, "highest_filled_state_shares": {"O": 0.93, "Si": 0.0, "Hf": 0.03, "La": 0.0, "Lu": 0.03}, "lowest_empty_state_shares": {"O": 0.46, "Si": 0.0, "Hf": 0.47, "La": 0.05, "Lu": 0.01}, "threshold_shift_V": -0.878, "largest_force_left_eV_per_angstrom": 0.116, "dopants": {"La": {"effective_coordination_number": 5.07, "oxygen_bond_angstrom": 2.427, "share_of_its_oxygens_on_Si": 0.52, "share_of_its_oxygens_on_Hf": 0.43}, "Lu": {"effective_coordination_number": 5.43, "oxygen_bond_angstrom": 2.224, "share_of_its_oxygens_on_Si": 0.25, "share_of_its_oxygens_on_Hf": 0.58}}, "Si_O_Si_bridges": 43, "oxygens_on_one_Si": 10, "O_O_bonds": 0}, "structure_from_the_learned_potentials": {"cell_angstrom": [10.5, 10.5, 29.0], "elements": "O O O O Si O Si O O O O O Si O O Si Si Si O Si Si O O O Si O Si O O Si O O O Si O O O O O Si Si O O Si O O O O O Si Si O O O O O O Si Si O Si O O O Si Si O O Si O O Si O O Hf Hf O O O O O O O O O Hf Hf O Hf O Hf Hf Hf Hf O O Hf O Hf O O O O O O O O Hf Hf O Hf Hf Hf O O O Hf O O O O O O Hf O Hf O O O O O O Hf Hf O O O Hf O O O O Hf Hf O O O O La La O O O La La O O Lu O O O La La Lu", "tags": "10110000110111101011100100001110110111110001000101110100000011100101001011211212112221121211122221221211121222221122222121121111121221211112221211111111111111111111", "positions_angstrom": [[4.966, 7.878, 9.789], [8.443, 6.073, 7.591], [4.404, 1.741, 12.602], [6.626, 9.887, 9.512], [9.724, 2.888, 8.072], [2.887, 0.908, 7.777], [4.263, 3.494, 6.744], [10.034, 6.24, 5.581], [0.868, 9.514, 9.796], [7.054, 8.078, 11.359], [4.219, 4.968, 6.078], [8.9, 6.487, 10.184], [3.278, 1.843, 9.048], [4.259, 5.244, 10.256], [7.592, 3.256, 14.377], [7.697, 0.242, 5.602], [0.509, 4.248, 12.47], [8.454, 5.959, 5.958], [5.141, 9.777, 11.696], [3.146, 5.594, 11.472], [1.585, 6.883, 15.529], [3.634, 6.554, 7.939], [2.22, 6.694, 5.775], [9.9, 3.588, 11.45], [1.938, 1.7, 6.69], [7.77, 4.581, 5.367], [6.352, 8.117, 5.861], [4.83, 7.526, 5.717], [7.77, 4.269, 9.783], [4.178, 0.624, 11.484], [9.155, 2.07, 9.373], [3.028, 2.708, 5.988], [8.913, 8.825, 8.784], [8.762, 5.368, 9.031], [8.655, 2.882, 6.885], [7.624, 2.428, 11.672], [1.38, 8.06, 16.607], [0.786, 5.544, 15.788], [2.698, 10.388, 11.636], [8.601, 3.05, 10.572], [7.491, 9.409, 8.245], [9.236, 10.458, 5.158], [0.541, 7.594, 7.676], [1.299, 0.306, 10.783], [6.641, 9.567, 5.129], [3.904, 3.24, 8.337], [10.012, 4.357, 8.707], [7.523, 5.865, 12.529], [6.643, 8.289, 7.444], [3.902, 6.697, 9.517], [10.186, 7.103, 13.57], [1.914, 1.665, 9.983], [7.672, 0.173, 7.236], [10.348, 5.594, 13.042], [0.144, 10.117, 7.443], [0.609, 8.67, 5.274], [5.844, 3.1, 6.573], [0.024, 8.908, 8.524], [0.727, 7.261, 6.075], [7.322, 1.73, 5.05], [8.232, 6.989, 11.604], [1.909, 4.581, 11.691], [2.659, 6.944, 10.598], [1.306, 0.767, 5.518], [0.179, 10.134, 5.813], [5.944, 8.898, 10.571], [0.671, 2.4, 7.491], [4.037, 5.882, 12.77], [3.73, 6.478, 6.342], [7.495, 7.1, 5.315], [4.439, 1.216, 9.991], [7.357, 3.101, 5.956], [10.153, 5.211, 20.201], [2.034, 10.465, 17.961], [7.375, 7.048, 23.522], [1.285, 3.745, 19.591], [10.035, 1.702, 20.334], [8.523, 1.799, 23.95], [3.203, 6.61, 15.445], [8.849, 3.55, 22.137], [7.711, 3.575, 19.407], [10.131, 8.814, 20.25], [3.273, 5.295, 23.948], [0.875, 3.546, 21.944], [0.836, 8.798, 23.903], [5.641, 10.422, 19.647], [8.872, 1.845, 18.722], [8.524, 8.797, 23.95], [1.054, 0.259, 19.642], [6.124, 3.551, 21.938], [5.749, 3.589, 19.712], [6.638, 10.418, 16.024], [0.752, 7.07, 19.83], [7.375, 3.549, 23.524], [3.279, 8.802, 23.947], [6.083, 8.8, 23.892], [4.715, 8.801, 22.417], [5.542, 1.558, 15.475], [9.967, 8.799, 22.428], [3.278, 1.799, 23.946], [7.516, 1.67, 17.225], [3.594, 3.549, 22.129], [4.809, 8.725, 20.264], [8.31, 0.15, 14.933], [5.93, 8.703, 15.078], [3.599, 7.049, 22.137], [0.645, 1.351, 15.449], [4.714, 1.801, 22.417], [7.378, 0.047, 23.523], [0.834, 1.8, 23.905], [9.966, 1.8, 22.429], [2.128, 3.547, 23.527], [3.874, 6.93, 19.73], [3.011, 3.5, 15.505], [8.847, 7.052, 22.132], [6.078, 5.3, 23.894], [2.128, 7.049, 23.528], [6.125, 7.047, 21.936], [0.877, 7.052, 21.943], [7.473, 6.845, 19.035], [3.598, 0.051, 22.13], [2.254, 4.15, 17.855], [5.249, 3.796, 17.774], [2.133, 0.048, 23.529], [2.047, 1.963, 19.826], [8.492, 8.572, 18.893], [4.882, 5.253, 20.303], [9.934, 0.168, 18.265], [5.04, 1.786, 20.174], [0.83, 5.303, 23.895], [8.009, 8.916, 17.015], [8.521, 5.301, 23.947], [4.712, 5.298, 22.419], [3.852, 4.919, 16.652], [6.082, 1.802, 23.891], [9.902, 7.019, 18.308], [2.231, 5.65, 19.968], [8.696, 5.312, 18.653], [2.301, 8.254, 19.437], [8.851, 0.049, 22.138], [0.877, 0.048, 21.948], [6.126, 0.048, 21.937], [6.652, 3.243, 16.116], [9.962, 5.302, 22.423], [3.258, 9.697, 15.157], [9.299, 7.416, 14.878], [5.265, 10.055, 17.728], [7.968, 4.823, 16.87], [3.106, 1.439, 14.583], [6.137, 4.049, 12.774], [9.439, 7.836, 12.326], [7.579, 10.329, 19.48], [1.213, 7.583, 14.018], [9.309, 1.656, 13.441], [7.303, 6.873, 15.73], [4.2, 6.751, 17.832], [0.696, 3.237, 13.702], [3.268, 8.998, 17.219], [10.177, 3.348, 18.145], [5.551, 4.877, 15.38], [0.172, 0.645, 11.845], [10.349, 9.83, 16.092], [4.068, 8.143, 13.725], [0.927, 3.493, 16.111]]}, "structure_after_r2SCAN": {"cell_angstrom": [10.5, 10.5, 29.0], "elements": "O O O O Si O Si O O O O O Si O O Si Si Si O Si Si O O O Si O Si O O Si O O O Si O O O O O Si Si O O Si O O O O O Si Si O O O O O O Si Si O Si O O O Si Si O O Si O O Si O O Hf Hf O O O O O O O O O Hf Hf O Hf O Hf Hf Hf Hf O O Hf O Hf O O O O O O O O Hf Hf O Hf Hf Hf O O O Hf O O O O O O Hf O Hf O O O O O O Hf Hf O O O Hf O O O O Hf Hf O O O O La La O O O La La O O Lu O O O La La Lu", "tags": "10110000110111101011100100001110110111110001000101110100000011100101001011211212112221121211122221221211121222221122222121121111121221211112221211111111111111111111", "positions_angstrom": [[4.947, 7.799, 9.846], [8.443, 6.073, 7.591], [4.474, 1.718, 12.54], [6.62, 9.836, 9.524], [9.724, 2.888, 8.072], [2.887, 0.908, 7.777], [4.263, 3.494, 6.744], [10.034, 6.24, 5.581], [0.952, 9.466, 9.746], [7.018, 8.015, 11.407], [4.219, 4.968, 6.078], [8.773, 6.403, 10.208], [3.293, 1.84, 9.037], [4.264, 5.125, 10.146], [7.629, 2.986, 14.232], [7.697, 0.242, 5.602], [0.475, 4.083, 12.317], [8.454, 5.959, 5.958], [5.151, 9.744, 11.678], [3.139, 5.343, 11.38], [1.689, 6.588, 15.321], [3.634, 6.554, 7.939], [2.22, 6.694, 5.775], [9.817, 3.462, 11.344], [1.938, 1.7, 6.69], [7.77, 4.581, 5.367], [6.352, 8.117, 5.861], [4.83, 7.526, 5.717], [7.72, 4.177, 9.685], [4.217, 0.596, 11.437], [9.137, 1.994, 9.296], [3.028, 2.708, 5.988], [8.915, 8.826, 8.792], [8.72, 5.323, 9.022], [8.655, 2.882, 6.885], [7.537, 2.277, 11.536], [1.477, 7.714, 16.443], [0.853, 5.264, 15.486], [2.732, 10.386, 11.595], [8.52, 2.94, 10.48], [7.491, 9.409, 8.245], [9.236, 10.458, 5.158], [0.541, 7.594, 7.676], [1.349, 0.27, 10.721], [6.641, 9.567, 5.129], [3.904, 3.24, 8.337], [10.012, 4.357, 8.707], [7.536, 5.879, 12.701], [6.643, 8.289, 7.444], [3.895, 6.618, 9.522], [10.342, 6.992, 13.362], [1.934, 1.657, 9.962], [7.672, 0.173, 7.236], [10.43, 5.544, 12.691], [0.144, 10.117, 7.443], [0.609, 8.67, 5.274], [5.844, 3.1, 6.573], [0.024, 8.908, 8.524], [0.727, 7.261, 6.075], [7.322, 1.73, 5.05], [8.21, 6.938, 11.658], [1.921, 4.296, 11.548], [2.662, 6.776, 10.634], [1.306, 0.767, 5.518], [0.179, 10.134, 5.813], [5.945, 8.839, 10.576], [0.671, 2.4, 7.491], [4.063, 5.538, 12.671], [3.73, 6.478, 6.342], [7.495, 7.1, 5.315], [4.466, 1.184, 9.942], [7.357, 3.101, 5.956], [10.277, 4.787, 19.986], [2.206, 10.058, 17.795], [7.519, 6.609, 23.302], [1.388, 3.352, 19.372], [10.153, 1.298, 20.122], [8.667, 1.36, 23.73], [3.305, 6.304, 15.282], [8.993, 3.111, 21.917], [7.825, 3.178, 19.208], [10.282, 8.396, 20.022], [3.416, 4.856, 23.727], [1.019, 3.107, 21.724], [0.98, 8.359, 23.682], [5.806, 9.986, 19.448], [9.004, 1.465, 18.515], [8.668, 8.358, 23.73], [1.172, -0.146, 19.426], [6.267, 3.112, 21.717], [5.872, 3.15, 19.501], [6.785, 10.011, 15.854], [0.891, 6.648, 19.607], [7.519, 3.11, 23.303], [3.422, 8.363, 23.726], [6.226, 8.361, 23.671], [4.858, 8.362, 22.197], [5.662, 1.17, 15.319], [10.11, 8.36, 22.208], [3.422, 1.36, 23.726], [7.604, 1.293, 17.073], [3.738, 3.11, 21.909], [4.942, 8.299, 20.05], [8.444, -0.128, 14.78], [6.087, 8.332, 14.857], [3.743, 6.61, 21.917], [0.855, 1.07, 15.23], [4.858, 1.362, 22.196], [7.522, -0.392, 23.303], [0.978, 1.361, 23.685], [10.11, 1.361, 22.209], [2.272, 3.108, 23.307], [4.018, 6.496, 19.55], [3.073, 3.217, 15.272], [8.991, 6.613, 21.912], [6.222, 4.86, 23.674], [2.272, 6.61, 23.307], [6.269, 6.608, 21.715], [1.021, 6.612, 21.723], [7.605, 6.47, 18.862], [3.742, -0.388, 21.91], [2.331, 3.837, 17.629], [5.331, 3.406, 17.57], [2.276, -0.391, 23.308], [2.148, 1.576, 19.586], [8.645, 8.158, 18.647], [5.02, 4.811, 20.087], [10.073, -0.208, 18.036], [5.191, 1.342, 19.955], [0.974, 4.864, 23.675], [8.126, 8.534, 16.789], [8.664, 4.862, 23.726], [4.856, 4.859, 22.199], [3.947, 4.582, 16.457], [6.226, 1.362, 23.67], [10.028, 6.582, 18.086], [2.364, 5.224, 19.795], [8.793, 4.93, 18.456], [2.445, 7.809, 19.215], [8.995, -0.39, 21.917], [1.02, -0.391, 21.727], [6.27, -0.391, 21.717], [6.736, 2.863, 15.988], [10.106, 4.863, 22.202], [3.385, 9.308, 15.02], [9.536, 7.25, 14.725], [5.413, 9.638, 17.53], [8.061, 4.456, 16.674], [3.276, 1.08, 14.565], [6.072, 3.836, 12.751], [9.484, 7.805, 12.237], [7.733, 9.892, 19.28], [1.394, 7.371, 13.814], [9.276, 1.454, 13.294], [7.516, 6.477, 15.36], [4.323, 6.35, 17.648], [0.528, 3.136, 13.602], [3.419, 8.554, 17.071], [10.275, 2.969, 17.913], [5.629, 4.504, 15.173], [0.167, 0.556, 11.718], [10.533, 9.532, 15.858], [4.192, 7.829, 13.553], [0.991, 3.214, 15.88]]}, "run_times": ["melt and quench of 2 cells with the learned potential PET-MAD, 64 runs (164 atoms): 2,238 to 6,788 s each on 4 vCPUs (AMD EPYC, Intel Xeon).", "r²SCAN relaxation, 128 runs (164 atoms): 142 to 1,430 s each on 16 vCPUs (AMD EPYC, Intel Xeon).", "HSE06 single point, 4 runs (164 atoms): 454 to 847 s each on 16 vCPUs (AMD EPYC, Intel Xeon)."]}